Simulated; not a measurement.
{"formula": "Hg3Tl", "space_group": "Pm-3m", "property": "plasma frequency and Fermi velocity", "method": {"name": "r²SCAN", "program": "The DFT code and BoltzTraP2 26.3.1", "known_error": "In our tests on 28 metals, its plasma frequencies missed the measured ones by 13% in the median and were mostly too high, most of all in the magnets Fe and FeSn, at 1.7 and 2.6 times the measured."}, "notes": ["BoltzTraP2 interpolated the bands from 85 irreducible k-points. The sums over the Fermi surface are at 300 K, without spin–orbit coupling. The plasma frequency is Drude's, unscreened. All electrons are taken to have one mean free path λ, which isn't calculated. Correlations that make electrons heavier are left out."], "values": {"plasma_frequency_eV": 6.64, "rms_fermi_velocity_1e5_m_per_s": 12.6, "resistivity_times_mean_free_path_1e-16_ohm_m2": 14.4}, "structure": {"cell": {"a": 4.78}, "sites": [["Hg", "3c", 0, 0.5, 0.5], ["Tl", "1a", 0, 0, 0]], "relaxed_in": "r²SCAN", "starting_structure": "a calculated one from the Materials Project"}, "ground_state": {"method": "r²SCAN", "program": "dft", "energy_above_hull_meV_per_atom": 0, "magnetic_order": "none"}, "notes_on_the_results": {"notes": ["On their own k-mesh, these sums have 0.29 states per eV and atom at the Fermi level."]}, "run_times": {"this_property": ["r²SCAN single point with band energies, 3 runs (4 atoms, 500 k-points): from 9 s (bands at 40 k-points) to 18 s (bands at 320 k-points) on 4 vCPUs (AMD EPYC), summing to 40 s.", "BoltzTraP2, band interpolation and Boltzmann transport, 2 runs (4 atoms, 4 bands): 8 s (85 irreducible k-points) and 9 s (40 irreducible k-points) on 4 vCPUs (Intel Xeon).", "Together these used 3.8 vCPU-minutes."]}}